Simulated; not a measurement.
{"formula": "Rb2KPaI8", "space_group": "P-1", "property": "electric field gradients and quadrupole couplings", "method": {"name": "r²SCAN+rVV10", "program": "dft", "known_error": "In our tests on 74 crystals, 83 quadrupole couplings of various elements lay typically 10% from the measured ones, and within 25% four times in five, though small ones can be far off."}, "notes": ["The gradients are for atoms at rest. Vzz is the tensor's principal value of largest size. A coupling is the size of eQVzz/h, for the isotope's tabulated quadrupole moment Q (Stone, IAEA, INDC(NDS)-0833, 2021). A site's number counts its element's sites in the structure's order. The gradients are calculated with harder PAW data than usual, which can change the gradients at elements other than Pa by about a tenth.", "Spin–orbit coupling is left out, which can move the gradients at and beside Pa and I. In our tests it moved some heavy elements' by next to nothing, and Bi's in Bi₂Se₃ by over half.", "The remaining notes are on the crystal's structure and ground state.", "Few compounds of Pa have been made, so a missing competing phase is likelier than usual.", "Where empty 5f levels set the gap, that in r²SCAN+rVV10 can be far narrower than a hybrid functional's, and we haven't tested it against measurement.", "With spin–orbit coupling a gap in r²SCAN+rVV10 is usually too narrow, so it needn't be nearer the real one than the gap without."], "caution": "Some of these results are doubtful; see the notes after them.", "structure": {"cell": {"a": 7.161, "b": 8.322, "c": 10.333, "alpha": 94.75, "beta": 112.66, "gamma": 100.67}, "sites": [["Rb", "2i", 0.1817, 0.5513, 0.81], ["K", "1a", 0, 0, 0], ["Pa", "1b", 0, 0, 0.5], ["I", "2i", 0.2226, 0.8433, 0.3581], ["I", "2i", 0.2771, 0.3898, 0.1267], ["I", "2i", 0.3242, 1.0018, 0.7877], ["I", "2i", 0.2312, 0.3291, 0.4995]], "relaxed_in": "r²SCAN+rVV10", "starting_structure": "a calculated one from the Alexandria database"}, "values": {"sites": {"Rb": {"Vzz_1e21_V_per_m2": 3.34, "asymmetry": 0.58, "isotope": "87Rb", "quadrupole_coupling_size_MHz": 10.8, "highest_NQR_line_MHz": 5.69}, "K": {"Vzz_1e21_V_per_m2": -3.35, "asymmetry": 0.3, "isotope": "39K", "quadrupole_coupling_size_MHz": 4.89, "highest_NQR_line_MHz": 2.48}, "Pa": {"Vzz_1e21_V_per_m2": 8.67, "asymmetry": 0.52, "Vzz_axis": "at 88° to its shortest bond (to I)"}, "I1": {"Vzz_1e21_V_per_m2": 12.5, "asymmetry": 0.28, "isotope": "127I", "quadrupole_coupling_size_MHz": 208, "highest_NQR_line_MHz": 61.5}, "I2": {"Vzz_1e21_V_per_m2": 4.13, "asymmetry": 0.93, "isotope": "127I", "quadrupole_coupling_size_MHz": 68.7, "highest_NQR_line_MHz": 18.4}, "I3": {"Vzz_1e21_V_per_m2": 15.2, "asymmetry": 0.18, "isotope": "127I", "quadrupole_coupling_size_MHz": 252, "highest_NQR_line_MHz": 75.2}, "I4": {"Vzz_1e21_V_per_m2": 11.6, "asymmetry": 0.2, "isotope": "127I", "quadrupole_coupling_size_MHz": 194, "highest_NQR_line_MHz": 57.6}}}, "ground_state": {"method": "r²SCAN+rVV10", "program": "dft", "energy_above_hull_meV_per_atom": 27, "magnetic_order": "none"}, "notes_on_the_results": {"notes": ["Where the asymmetry is near 1, Vzz's sign and axis say little.", "The remaining notes are on the crystal's structure and ground state.", "The crystal's relaxation moved far from the starting structure."]}, "run_times": {"this_property": ["r²SCAN+rVV10 single point with electric field gradients (12 atoms, 90 k-points, 800 eV cutoff): 2.0 min on 16 vCPUs (AMD EPYC)."]}}